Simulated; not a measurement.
{"formula": "Sb2O3", "space_group": "Pccn", "property": "point defect", "of": {"defect": "Mg on Sb's site"}, "method": {"name": "r²SCAN supercell at one k-point, searched from several starting structures in PBEsol, corrected for its size, and set against HSE06's band edges", "program": "VASP 6.6.1, with our DFT code for the band edges and the permittivity, and pydefect 0.10.1 for the correction", "known_error": "Twenty-four acceptors' levels were 0.26 eV from measured ones on average, and mostly too deep, and localised holes were up to 0.8 eV too deep; formation energies were 0.5 eV off for Schottky and Frenkel pairs, nearly all in halides, and a like calculation of neutral oxygen vacancies was 0.8 eV off."}, "notes": ["The remaining notes are on the crystal's structure and ground state.", "The gap in r²SCAN is typically 20 to 30% too narrow, by our tests."], "caution": "Some of these results are doubtful; see the notes after them.", "values": {"host_band_gap_eV": 3.19, "stable_charges": [0, -1], "further_charges_may_be_stable": true, "transition_levels": [{"charges": "0/-1", "above_valence_band_eV": 0.39, "below_conduction_band_eV": 2.81, "kind": "hole localised at the defect"}], "formation_energy_with_fermi_level_at_valence_band_top_eV": {"0": 2.44, "-1": 2.83}, "formation_energy_with_fermi_level_in_mid_gap_eV": 1.23, "growth_for_these_energies": {"favours_the_defect": "most", "chemical_potentials_from_elements_at_0_K_eV": {"Mg": -4.25, "Sb": -0.35}, "in_equilibrium_with": ["solid MgSb₂O₄ from the Materials Project", "solid MgSb₂O₆ from the Materials Project"]}, "unpaired_electrons": {"0": 1, "-1": 0}}, "structure": {"cell": {"a": 5.029, "b": 12.519, "c": 5.438}, "sites": [["Sb", "8e", 0.0465, 0.1274, 0.1786], ["O", "4c", 0.25, 0.25, 0.5247], ["O", "8e", 0.152, 0.0592, 0.8567]], "relaxed_in": "r²SCAN", "starting_structure": "a measured one from the Crystallography Open Database"}, "ground_state": {"method": "r²SCAN", "program": "our DFT code", "energy_above_hull_meV_per_atom": 0, "magnetic_order": "none"}, "notes_on_the_results": {"notes": ["Charges from +1 to −1 were calculated, in a supercell of 80 atoms whose images lie 10.9 Å apart. There, at one mean-value k-point, away from Γ, VASP relaxed nine defect structures with PBEsol, and then, with r²SCAN, the best at each charge that the defect held. A relaxation stops, often at its first step in the second functional, once it is predicted to gain under 4 meV more in the first or 8 meV in the second, and that gain is counted. One that runs out of steps may have up to 50 meV left. The size correction (after Kumagai and Oba) uses a static permittivity taken as 13 to over 200 by axis. In our DFT code's perturbation theory with r²SCAN a polar vibration is too near zero in frequency to fix the permittivity, and that vibration is taken as real and very soft.", "Aligned by the mean electrostatic potential, HSE06's valence-band top lies 0.38 eV below r²SCAN's, and its conduction-band bottom 0.20 eV above r²SCAN's, whose gap is 2.61 eV with the supercell's settings. These values leave out spin–orbit coupling, which hardly changes the ground state's gap. Unless it is said below, a deep level stays put while those edges move, so its depth changes by that edge's shift.", "At the level (0/−1) the hole is localised on and around one Sb (one with 4 O neighbours). Its energy is taken from the orbital that it empties, in the distorted cell with that orbital filled, since r²SCAN would spread it out, and moves with the valence-band top from r²SCAN to HSE06. In our tests holes that spread this far over their neighbours came out 0.2 to 0.3 eV too deep in a cell of the usual size. It isn't known whether the defect can turn positive, since no starting structure put a second hole into the first one's distortion.", "At a charge of −1, it has 4 O at 1.95 to 2.15 Å, where Sb had 3 O at 1.99 to 2.03 Å, and lies 0.4 Å off the site. At a charge of 0 the defect has the localised hole. 27% of its orbital is on one Sb, with 44% in all on four O nearby. The Sb's 4 bonds to O, of 2.00 to 2.27 Å, shorten by between 0.05 and 0.10 Å. Three other bonds of 2.39 to 2.49 Å, each between one O and one Sb, shorten by 0.17 Å.", "The following capture's numbers are only for information, and aren't settled, since the carrier is loosely trapped, and in GaN such a one's emission came out 0.8 eV too low. At a charge of 0 the defect can capture an electron from the conduction-band bottom, which frees 2.81 eV. The atoms then move, by 5.5 amu^½ Å in mass-weighted distance, and give 0.71 eV to phonons, so the emission peaks at 2.09 eV. Of that relaxation, 0.32 eV is the correction for the cell's size, mostly for the ions' polarisation beyond it. The motion and its forces are only those within the cell. By the forces that set off that motion, the phonons' mean energy is 59 meV, and so the Huang–Rhys factor is 12. That makes the band 0.48 eV wide at half its height in the cold, and 0.53 eV at 300 K. The two states' parabolas cross 1.5 eV up, which is the classical barrier to capture without light. Any error in HSE06's gap passes into these energies.", "With the Fermi level at the valence-band top, the formation energy is 3.95 eV at a charge of +1. By these runs that charge is never stable, and in a larger cell the defect may not keep it.", "O₂ is taken as no richer than at 1000 K and 1 bar, and all else is at 0 K. With the Fermi level less than 0.36 eV below the conduction-band bottom its energy is below zero, so it would form until it had pushed the Fermi level back.", "Only the nearest neighbours are listed, so longer bonds may be left out. HSE06 often makes so wide a gap too narrow, by a few tenths of an eV or, in the widest, by over 2 eV, so levels may lie further from one edge or both than is given, and one just inside the true gap may be missed. The edges' error also passes into the formation energies of charged states, and of those with a shallow or localised carrier.", "Another form of this crystal is 2 meV per atom lower, so this one may be unstable to a distortion that this supercell can't hold.", "The remaining notes are on the crystal's structure and ground state.", "The crystal's relaxation moved far from the starting structure."]}, "run_times": {"this_property": ["Our DFT code, r²SCAN single point, 2 runs (20 atoms): 8 s (36 k-points) and 15 s (120 k-points) on 4 vCPUs (AMD EPYC).", "Our DFT code, HSE06 single point (20 atoms, 36 k-points): 53 s on 16 vCPUs (AMD EPYC).", "Our DFT code, r²SCAN single point with band energies (20 atoms, 64 k-points, bands at 4 k-points): 12 s on 4 vCPUs (AMD EPYC).", "Our DFT code, r²SCAN DFPT Γ-point phonons, permittivity and Born charges with their ground state (20 atoms, 48 k-points, further k-points of its own for the field's response): 69 s on 16 vCPUs (AMD EPYC).", "Our DFT code, r²SCAN DFPT Γ-point phonons with their ground state (20 atoms, 160 k-points): 1.7 min on 16 vCPUs (AMD EPYC).", "pydefect, finite-size charge corrections, 16 runs: 4 to 6 s each on 4 vCPUs (AMD EPYC), summing to 73 s.", "Its runs, timed or not, include those on the perfect crystal, and any on an element, but not those behind its hull of competing phases."]}}